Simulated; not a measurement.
{"formula": "Ti5MoGa2", "space_group": "P-4m2", "property": "a calculation that gave no result", "of": {"calculation": "magnetocrystalline anisotropy", "settings": {"functional": "r2SCAN", "self-consistent": false}}, "method": {"name": "magnetocrystalline anisotropy, for the crystal as relaxed in r²SCAN", "program": "dft"}, "caution": "The crystal's structure or ground state is in some doubt; see the notes after the results.", "structure": {"cell": {"a": 5.043, "c": 5.004}, "sites": [["Ti", "1a", 0, 0, 0], ["Ti", "4k", 0.2495, 0.5, 0.2591], ["Mo", "1d", 0, 0, 0.5], ["Ga", "2g", 0, 0.5, 0.7502]], "relaxed_in": "r²SCAN", "starting_structure": "a calculated one from the Open Quantum Materials Database"}, "ground_state": {"method": "r²SCAN", "program": "dft", "energy_above_hull_meV_per_atom": 58, "magnetic_order": "ferromagnetic"}, "notes_on_the_results": {"notes": ["The anisotropy is not settled, since the spins' response to spin–orbit coupling could not be solved.", "The remaining notes are on the crystal's structure and ground state.", "DFT often gives a metal weak moments that the real one lacks, so this one's may not be real."]}, "run_times": {"this_calculation": ["r²SCAN single point with force-theorem magnetic anisotropy, stopped by an error (8 atoms, 288 k-points, spin-polarised): 47 s on 16 vCPUs (AMD EPYC)."]}}